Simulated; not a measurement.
{"formula": "Pd8AgTe2", "space_group": "C2/m", "property": "plasma frequency and Fermi velocity", "method": {"name": "r²SCAN", "program": "The DFT code and BoltzTraP2 26.3.1", "known_error": "In our tests on 28 metals, its plasma frequencies missed the measured ones by 13% in the median and were mostly too high, most of all in the magnets Fe and FeSn, at 1.7 and 2.6 times the measured."}, "notes": ["BoltzTraP2 interpolated the bands from 2573 irreducible k-points. The sums over the Fermi surface are at 300 K, without spin–orbit coupling. The plasma frequency is Drude's, unscreened. All electrons are taken to have one mean free path λ, which isn't calculated. Correlations that make electrons heavier are left out."], "values": {"plasma_frequency_eV": 3.58, "rms_fermi_velocity_1e5_m_per_s": 4.18, "resistivity_times_mean_free_path_1e-16_ohm_m2": 17.8, "lowest_plasma_frequency_eV": 3.13, "highest_plasma_frequency_eV": 3.8, "resistivity_times_mean_free_path_along_best_axis_1e-16_ohm_m2": 15.1, "resistivity_times_mean_free_path_along_worst_axis_1e-16_ohm_m2": 23.0}, "structure": {"cell": {"a": 15.133, "b": 4.125, "c": 6.322, "beta": 109.71}, "sites": [["Pd", "4i", 0.0856, 0, 0.4612], ["Pd", "4i", 0.177, 0, 0.9363], ["Pd", "4i", 0.3581, 0, 0.7928], ["Pd", "4i", 0.4638, 0, 0.258], ["Ag", "2a", 0, 0, 0], ["Te", "4i", 0.3068, 0, 0.3373]], "relaxed_in": "r²SCAN", "starting_structure": "a calculated one from the Alexandria database"}, "ground_state": {"method": "r²SCAN", "program": "dft", "energy_above_hull_meV_per_atom": 13, "magnetic_order": "none"}, "notes_on_the_results": {"notes": ["The plasma frequency is 3.80 eV along b, 3.76 at 32° from the normal to the ab plane and 3.13 at 13° from [10−1], with a root mean square of 3.58. On their own k-mesh, these sums have 0.47 states per eV and atom at the Fermi level.", "The resistivity times λ is 15.1 × 10⁻¹⁶ Ω m² along b, 17.0 at 21° from [101] and 23.0 at 26° from [10−1], with a harmonic mean of 17.8."]}, "run_times": {"this_property": ["r²SCAN single point with band energies, 10 runs (11 atoms, 240 k-points): from 16 s (bands at 121 k-points) to 39 s (bands at 858 k-points) on 16 vCPUs (AMD EPYC), summing to 4.4 min.", "BoltzTraP2, band interpolation and Boltzmann transport, 4 runs (11 atoms, 5 bands): from 4 s (121 irreducible k-points) to 37 s (2,573 irreducible k-points) on 4 vCPUs (AMD EPYC), summing to 53 s.", "Together these used 74 vCPU-minutes."]}}